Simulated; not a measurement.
{"property": "adsorption energy", "adsorbate": "C4F8", "adsorbate_name": "octafluorocyclobutane", "adsorbate_formula": "C4F8", "surface": "a free monolayer of WS₂", "series": ["Adsorption of the fluorocarbons on a free monolayer of WS₂, changing the carbon frame", "Adsorption of C4F8 on layered materials, changing the material"], "definition": "The energy of the slab with one adsorbate, less those of the relaxed clean slab and the free adsorbate, so that a negative one means binding. It has no zero-point, thermal or spin–orbit term.", "method": "Plane-wave PAW DFT, with a dipole correction and Gaussian smearing of 0.01 eV, extrapolated to none. r²SCAN+rVV10 relaxed the slabs at a cutoff of 570 eV with a shifted 2×2 mesh. rev-vdW-DF2, RPBE-D3, HSE06-D3 and ωB97M-V are self-consistent single points on those structures, at 510 eV (570 for ωB97M-V). D3 is the dftd3 library's, with zero damping for RPBE and Becke–Johnson damping for HSE06. The free adsorbate is in a box, at Γ, relaxed from a conformer that the learned potential OrbMol chose. The DFT code's cutoffs are the middle of a smooth edge, and its single points have its search for lower electronic states. The slab's runs have no spin, and that with the adsorbate was tested for a magnetic state.", "slab": "The sheet has the bulk crystal's lattice, and one atom is held so that it can't drift. Its cell has 32 S and 16 W, and one adsorbate on one side, which is 0.72 per nm².", "search": "The learned potential PET-MAD with D3 and another learned potential proposed poses from 240 starts and 48 further moves. DFT took a few steps in 10 trials, and went on to relax 4. The search was for the whole molecule, and didn't look for its reactions, whose products may lie much lower. Starts were put in contact, so a barrier may lie between the gas and a structure here.", "known_errors": "Against 9 measured energies of hydrocarbons, N₂ and CO on graphite or graphene, r²SCAN+rVV10 passed our check. It missed them by 0.01 eV on average (3% of their mean), and changes between like cases by 0.02 eV (7%). The other methods' errors in the energies were 6% in rev-vdW-DF2 and 6% in RPBE-D3. None of those adsorbates had F, so this case counts as unchecked. In 76 adsorptions of molecules on silicon and, less often, its oxide and nitride, mostly weak ones, the mean differences from our values corrected to CCSD(T) were 8% (0.05 eV) for r²SCAN+rVV10, 10% for rev-vdW-DF2, 12% for ωB97M-V, 15% for RPBE-D3 and 17% for HSE06-D3. In 70 random cases, two searches that were at least as thorough as this one differed by over 0.05 eV in five (by up to 1.2 eV, or about 50%), and in a sixth only one of them found a minimum with the molecule whole. So a lower structure is missed in a few per cent or more. In 25 cases, 1.3 to 2 times the area moved the energy by 0.02 eV on average (1%), and 0.19 at most. In 27 cases on nine crystalline faces, a slab half as thick again moved it by 0.01 eV on average (1%) and 0.08 at most, but on rutile TiO₂(110) the thickness moved it by up to 0.3 eV (12%).", "adsorption_energy_eV": {"r²SCAN+rVV10": -0.34, "rev-vdW-DF2": -0.27, "RPBE-D3": -0.24, "HSE06-D3": -0.34, "ωB97M-V": -0.38}, "agreement": "The 5 functionals agree on the sign. They span 0.14 eV, or 41% of r²SCAN+rVV10's value.", "in_r²SCAN+rVV10": {"geometry": {"about": "A bond here is a distance within 0.4 Å of the sum of two covalent radii, or 0.3 Å with H.", "binding": "No atom of it is within bonding distance of the surface, and it has no ordinary hydrogen bond.", "pair_that_comes_nearest_to_a_bond_ang": {"adsorbate F to surface S": 3.28}, "height_of_its_lowest_F_over_the_outermost_S_ang": 2.81, "largest_move_in_the_slab_but_for_H_ang": {"S": 0.01}, "shortest_distance_to_its_periodic_images_ang": 9.22}, "parts_of_the_energy_eV": {"straining_the_slab": 0.0, "straining_the_adsorbate": 0.0, "joining_the_two_in_those_shapes": -0.34}, "rVV10's_term_within_the_whole_eV": -0.27, "bader_charges_e": {"net_on_the_adsorbate's_atoms": -0.04}, "dipole_of_the_free_adsorbate_debye": 0.0, "shift_of_the_vacuum_level_on_adsorption_eV": -0.03, "structure": {"about": "In Å, from the slab's nearest atom, with z along the outward normal.", "cell_ang": [[12.682, 0.0, 0.0], [-6.341, 10.983, 0.0], [0.0, 0.0, 24.0]], "adsorbate": ["F -3.15 -2.01 5.68", "C -2.38 -2.88 5.02", "F -2.64 -4.13 5.44", "C -0.84 -2.57 5.02", "F -0.58 -1.32 5.42", "F -0.07 -3.43 5.68", "C -0.82 -2.70 3.46", "F -0.27 -3.85 3.04", "F -0.29 -1.67 2.81", "C -2.40 -2.76 3.46", "F -2.95 -1.62 3.04", "F -2.94 -3.80 2.82"], "nearest_atoms_of_the_slab": ["S 0.00 0.00 0.00", "S -1.58 -2.75 0.00", "S -3.17 -5.50 0.00", "S -3.17 0.00 0.00", "S 0.00 -5.50 0.00", "S -4.76 -2.75 0.00", "S 1.58 -2.75 0.00", "W 0.00 -1.83 -1.56", "W -3.17 -1.83 -1.56", "W -1.59 -4.58 -1.56"]}}, "orbital_levels_from_the_vacuum_eV": {"about": "A thin slab's edges differ from a thick crystal's, and may be those of either face. An empty level within 1.2 eV of the vacuum is left out.", "r²SCAN+rVV10": {"clean_slab_over_the_whole_zone": {"highest_filled": -5.95, "lowest_empty": -3.98}, "free_adsorbate": {"highest_filled": -8.22, "lowest_empty": -1.9}, "clean_slab_on_the_mesh": {"highest_filled": -6.01, "lowest_empty": -3.9}, "with_the_adsorbate_on_the_mesh": {"highest_filled": -5.97, "lowest_empty": -3.87, "shares_of_those_on_the_adsorbate": [0.01, 0.0]}}, "HSE06": {"clean_slab_over_the_whole_zone": {"highest_filled": -6.12, "lowest_empty": -3.79}, "free_adsorbate": {"highest_filled": -9.23, "lowest_empty": -1.52}, "clean_slab_on_the_mesh": {"highest_filled": -6.19, "lowest_empty": -3.69}, "with_the_adsorbate_on_the_mesh": {"highest_filled": -6.16, "lowest_empty": -3.67, "shares_of_those_on_the_adsorbate": [0.0, 0.0]}}}, "runs_below": "They are those on the slab with its adsorbate, and any that ran out of memory. The references' had like inputs, and are left out with their warnings. The first steps were stopped after six on purpose, which the DFT code can call a failure.", "run_times": ["relaxations with a learned potential, and not DFT (60 atoms): 13 s on one shared H100.", "search for poses with the learned potential PET-MAD-S 1.6.0 and D3 (60 atoms): 909 s on 16 vCPUs (AMD EPYC).", "r²SCAN+rVV10 first steps from several poses in the DFT code, 3 runs (60 atoms): 425 to 1,188 s each on 8 vCPUs (AMD EPYC, Intel Xeon).", "r²SCAN+rVV10 relaxation, 4 runs (60 atoms): 48 to 83 s each on 8 vCPUs (AMD EPYC, Intel Xeon).", "r²SCAN+rVV10 single point, 2 runs (60 atoms): 275 to 482 s each on 8 vCPUs (AMD EPYC, Intel Xeon).", "rev-vdW-DF2 and RPBE single points (60 atoms): 48 s on 8 vCPUs (AMD EPYC).", "HSE06 single point (60 atoms): 1,601 s on 8 vCPUs (Intel Xeon).", "run in the DFT code that needed more memory: 2,775 s on 8 vCPUs (Intel Xeon).", "ωB97M-V single point (60 atoms): 2,090 s on 16 vCPUs (AMD EPYC)."]}